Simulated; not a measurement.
{"formula": "TbIrGe", "space_group": "Pnma", "property": "orbital make-up of the electronic states", "method": {"name": "r²SCAN, with Löwdin's projections of the states", "program": "our DFT code", "known_error": "In our tests on 61 crystals, our DFT code and VASP agreed within 0.05 eV on a centre and 1 point on a share nine times in ten, but another choice of orbitals often changes a share by 10 to 60% of itself, and typically moves a centre by 0.1 eV, or by 0.3 for an early metal's d and 0.7 for a metal's p."}, "notes": ["Our DFT code projects the states on free atoms' orbitals, made orthogonal by Löwdin's method, and our own script averages over energy, so counts and shares are approximate.", "A shell's centre is the mean energy of the middle 80% of its filled states, over all its element's atoms, and its marks are the means around their 10% and 90% points. Its count includes its share of the bonds, so a formally empty shell has one too.", "Energies are from the Fermi level, and states are counted down to −12 eV, or −17 for Tb 5d, Ge 4s and Ge 4p. A shell may have gaps between its marks, so its centre is a mean and needn't be a level. Weight in a distant band can pull a mark far out, and the centre too.", "Densities of states are of both spins, and are converged to about 5%, except beside narrow peaks and in dips. Those at the Fermi level are averaged over about 0.1 eV, so beside a steep edge they take in its tail.", "The rest of the states lies in shells that aren't named, such as most elements' outer s, or in no orbital, as between the atoms. Most metals' empty p shells aren't projected on, so their neighbours' counts and shares take in part of that weight.", "The d shell of Tb is wide enough to take in part of the neighbours' states, so its weight in the filled states and at the Fermi level can be too high.", "These states are calculated without spin–orbit coupling, which would split Ir 5d.", "The remaining notes are on the crystal's structure and ground state.", "Tb is calculated as trivalent, with its 4f electrons held in the core, so their moment and levels are left out. Its PAW file is pslibrary's, regenerated with an added f projector that was set by agreement with VASP.", "The ground state's values with spin–orbit coupling are our DFT code's without it, plus the changes that VASP finds in r²SCAN, since our DFT code can't add it with our PAW files that hold 4f electrons in the core."], "values": {"filled_shells": {"Tb 5d": {"electrons_per_atom": 2.2, "centre_eV": -2.75, "lower_mark_eV": -7.6, "upper_mark_eV": -0.5}, "Ir 5d": {"electrons_per_atom": 8.0, "centre_eV": -2.88, "lower_mark_eV": -4.8, "upper_mark_eV": -1.2}, "Ge 4s": {"electrons_per_atom": 1.3, "centre_eV": -9.43, "lower_mark_eV": -10.4, "upper_mark_eV": -4.8}, "Ge 4p": {"electrons_per_atom": 2.9, "centre_eV": -3.58, "lower_mark_eV": -5.6, "upper_mark_eV": -0.8}}, "states_at_the_fermi_level_per_eV_per_atom": 0.34, "mean_states_per_eV_per_atom_in_ranges_from_the_fermi_level": {"−1.5 to 0 eV": 0.58, "−0.3 to 0 eV": 0.41, "0 to 0.3 eV": 0.35, "0 to 1.5 eV": 0.45}, "shares_at_the_fermi_level_percent": {"Tb 5d": 35, "Ir 5d": 32, "Ge 4p": 22, "Ge 4s": 3, "the rest": 8}, "states_at_the_fermi_level_per_eV_per_atom_of_its_element": {"Tb 5d": 0.35, "Ir 5d": 0.32, "Ge 4s": 0.028, "Ge 4p": 0.22}}, "structure": {"cell": {"a": 6.904, "b": 4.307, "c": 7.563}, "sites": [["Tb", "4c", 0.002, 0.25, 0.1922], ["Ir", "4c", 0.1594, 0.25, 0.567], ["Ge", "4c", 0.294, 0.25, 0.8919]], "relaxed_in": "r²SCAN", "starting_structure": "a calculated one from the Materials Project"}, "ground_state": {"method": "r²SCAN", "program": "our DFT code", "energy_above_hull_meV_per_atom": 0, "magnetic_order_without_4f_moments": "none"}, "notes_on_the_results": {"notes": ["Within 1.5 eV of the Fermi level the density of states, per eV and atom and averaged over about 0.1 eV, is highest (0.82) at −0.85 eV. Within 1.5 eV of the Fermi level it is lowest (0.34) at the Fermi level."]}, "run_times": {"this_property": ["Our DFT code, r²SCAN single point with density of states (12 atoms, 200 k-points, 1,350-point k-mesh for the density of states): 47 s on 16 vCPUs (AMD EPYC)."]}}